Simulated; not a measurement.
{"title": "BH₃(g) + H* → BH₂* + H₂(g), at a surface Ge atom on H-covered Ge(001)-2×1", "sort": "exchange with a surface group", "process": "epitaxy on Ge from the vapour, or its doping, pretreatment or contamination", "equation": "BH₃(g) + H* → BH₂* + H₂(g)", "surface": "H-covered Ge(001)-2×1: rows of dimers, eight to a cell. Each dangling bond bears H. The site is a surface Ge atom. In the equation, * marks a group on the surface.", "molecules": ["borane"], "series": [{"series": "exchange with a surface group, as the crystal changes (reaction: BH₃(g) + H* → BH₂* + H₂(g); face: (001)-2×1; cover of the other sites: H)", "what_changes": "the crystal", "here": "Ge, at a surface Ge atom"}, {"series": "exchange with a surface group, as the reaction changes (crystal: Ge; face: (001)-2×1; cover of the other sites: H; at a surface Ge atom)", "what_changes": "the reaction", "here": "BH₃(g) + H* → BH₂* + H₂(g)"}, {"series": "exchange with a surface group, as the face changes (reaction: BH₃(g) + H* → BH₂* + H₂(g); crystal: Ge; cover of the other sites: H; at a surface Ge atom)", "what_changes": "the face", "here": "(001)-2×1"}, {"series": "exchange with a surface group, as the site's atoms change (reaction: BH₃(g) + H* → BH₂* + H₂(g); crystal: Ge; face: (001)-2×1; cover of the other sites: H)", "what_changes": "the site's atoms", "here": "at a surface Ge atom"}], "method": {"slab": "The slab has 7 atomic layers, and was built at the bulk's r²SCAN+rVV10 lattice constants. Its lowest two layers are held, as is the underside's ending of H. The top's reconstruction and cover were chosen, and weren't tested against others. For this record DFT relaxed all but the 64 held atoms of the slab's 160 (Ge₁₁₂H₄₈), in a periodic cell of 16.00 by 16.00 Å at 90° (2.56 nm²) that is 25 Å high.", "dft": "Plane-wave PAW DFT in our DFT code, with a cutoff of 510 eV (around which the plane waves fade out), the single k-point (0.25, 0.25), Gaussian smearing of 0.02 eV and a dipole correction. Each gas is one molecule in a box, at the same cutoff. Structures were converged on r²SCAN+rVV10's own forces, to 0.03 eV/Å unless a doubt says otherwise, by our optimiser, in which a learned potential only chooses the next point. Each energy is then a single point with a search for lower electronic states, magnetic ones included. The values in HSE06-D3(BJ), rev-vdW-DF2, RPBE and ωB97M-V are such single points on r²SCAN+rVV10's structures, and not those methods' own minima or saddles. RPBE has no dispersion term, so can put a state that dispersion binds, as it does a large adsorbed molecule, far too high.", "search": "Paths were searched with the potential PET-MAD (PET-MAD-S 1.6, learned from r²SCAN without spin), with D3(BJ) added. From 1 choice of reacting atoms it relaxed 240 poses with the bonds half made, tried to climb from 15 of them to saddles, and drove the bonds from 78 other starts, and found 0 paths. A path, or another reaction altogether, may exist.", "zero_point_terms": "They are harmonic, from the vibrations of 10 atoms at and around the reacting bonds, with all the others held. Each is for r²SCAN+rVV10's own states, and needn't suit a method whose value is between others."}, "known_errors": ["This sort of step hasn't been checked against measurements. Where 17 of our saddles' energies from the gas were set against experiments, mostly for small molecules on silicon and metals, r²SCAN+rVV10 was off by 0.38 eV on average (70% of their mean size), and too low in 16. On the same structures the error was 0.30 eV (55%) in rev-vdW-DF2, 0.28 eV (51%) in RPBE.", "In 94 random steps of this kind, a second search with two to four times the tries found a path more than 0.1 eV lower, or one with no barrier, in 6, where barriers averaged 1.0 eV. Six slower ones hadn't ended, and neither search can find a mechanism that wasn't among its routes.", "On our structures, mostly of non-metals, VASP's single points repeated 133 of r²SCAN+rVV10's barriers to 0.008 eV on average (1% of their mean size), and 159 reaction energies to 0.012 eV (1%). A finer k-mesh moved such values by under 0.01 eV on average (under 1%), and by 0.17 eV at most.", "Energies are electronic ones, extrapolated to no smearing, with no zero-point, thermal or entropy terms and no spin–orbit coupling. They hold for this slab and coverage, and the slab's size wasn't varied for this case."], "reacting_bonds": {"where_the_product's_search_began": "the two bonds swap partners", "bonds_to_form": ["B161–Ge11", "H162–H159"], "bonds_to_break": ["B161–H162", "Ge11–H159"]}, "outcome": "No path for this step was found, so the barrier is unknown. One search ended thus: “The search with the potential found no path.” The product is the lowest that a separate search with the potential found, relaxed by DFT.", "values": [{"quantity": "barrier", "definition": "No path was found.", "eV": null}, {"quantity": "reaction energy", "definition": "The energy of the products apart less that of the reactants apart. It's negative where the step releases energy.", "eV": {"r²SCAN+rVV10": -0.18, "HSE06-D3(BJ)": -0.19, "rev-vdW-DF2": -0.24, "RPBE": 0.02, "ωB97M-V": 0.0}, "agreement": "The slab's 4 methods with dispersion span 0.24 eV, or 133% of r²SCAN+rVV10's value.", "zero_point_term_to_add_eV": {"r²SCAN+rVV10": -0.07}}], "states": {"about": "All of these are r²SCAN+rVV10's, unless a key names another method. An atom's number is its place in the cell, and a bonded neighbour is any atom within about 1.3 times the sum of the covalent radii, which at a saddle can be a mere contact. Stiff vibrations are the harmonic ones above 1300 cm⁻¹, of the atoms around the reacting bonds alone. Bader's charges are left out where their basins were doubtful, and on a slab with covalent bonds between like atoms, where their signs can mislead. Löwdin's are on another scale, and are too positive by the electrons that their orbitals miss, as their mean shows. A slab's gap and edges are those of the whole thin slab at its k-points, surface states and underside included, so they aren't the material's own. Those points omit Γ, so they can overstate even the slab's gap, and serve only to compare states. Where a molecule has no bound empty level, its LUMO is a state of its box. The dipole is the whole cell's, and is positive where its positive end is on top.", "in_order": [{"state": "the surface before the step", "is": "a minimum", "lengths_Å": {"Ge11–H159": 1.54}, "stiff_vibrations_per_cm": [2048, 2054], "bonded_neighbours_Å": {"Ge11": "H159 1.54, Ge23 2.45, Ge27 2.45, Ge12 2.50", "H159": "Ge11 1.54"}, "loewdin_charges_e": {"Ge11": 0.1, "H159": -0.02, "mean of all atoms": 0.03}, "gap_eV": {"r²SCAN+rVV10": 1.78, "HSE06-D3(BJ)": 2.17}, "band_edges_from_the_vacuum_eV": {"r²SCAN+rVV10": {"highest_filled": -5.12, "lowest_empty": -3.34}, "HSE06-D3(BJ)": {"highest_filled": -5.29, "lowest_empty": -3.12}}, "dipole_e_Å": 0.2}, {"state": "the arriving gas", "is": "a molecule of BH₃", "lengths_Å": {"B161–H162": 1.19}, "stiff_vibrations_per_cm": [2560, 2691, 2692], "bonded_neighbours_Å": {"B161": "H163 1.19, H164 1.19, H162 1.19", "H162": "B161 1.19"}, "loewdin_charges_e": {"B161": 0.02, "H162": 0.06, "mean of all atoms": 0.05}, "homo_lumo_gap_eV": {"r²SCAN+rVV10": 6.27, "HSE06-D3(BJ)": 7.17}}, {"state": "the surface after the step", "is": "a minimum", "lengths_Å": {"B161–Ge11": 1.97}, "stiff_vibrations_per_cm": [2050, 2554, 2675], "bonded_neighbours_Å": {"Ge11": "B161 1.97, Ge23 2.43, Ge12 2.48, Ge27 2.68", "B161": "H163 1.19, H164 1.20, Ge11 1.97, Ge27 2.39"}, "loewdin_charges_e": {"Ge11": 0.25, "B161": -0.41, "mean of all atoms": 0.03}, "gap_eV": {"r²SCAN+rVV10": 1.7, "HSE06-D3(BJ)": 2.09}, "band_edges_from_the_vacuum_eV": {"r²SCAN+rVV10": {"highest_filled": -5.17, "lowest_empty": -3.47}, "HSE06-D3(BJ)": {"highest_filled": -5.35, "lowest_empty": -3.26}}, "dipole_e_Å": 0.11, "other_bonds_since_the_reactants": "Ge27–B161 formed"}, {"state": "the leaving gas", "is": "a molecule of H₂", "lengths_Å": {"H162–H159": 0.74}, "stiff_vibrations_per_cm": [4429], "bonded_neighbours_Å": {"H159": "H162 0.74", "H162": "H159 0.74"}, "loewdin_charges_e": {"H159": 0.04, "H162": 0.04, "mean of all atoms": 0.04}, "homo_lumo_gap_eV": {"r²SCAN+rVV10": 10.91, "HSE06-D3(BJ)": 11.48}}]}, "structures": {"about": "Positions in Å of the reacting groups and the atoms that hold them, with the vacuum along +z. The slab is periodic in its plane, so two bonded atoms may be printed a cell apart. The minima and saddles are r²SCAN+rVV10's.", "the surface before the step": "Ge11 8.75 8.00 15.33; Ge12 11.25 8.00 15.33; Ge23 8.12 6.00 14.07; Ge27 8.12 10.00 14.07; H159 8.22 8.00 16.77", "the surface after the step": "Ge11 8.83 7.81 15.46; Ge12 11.31 7.97 15.35; Ge23 8.14 5.99 14.01; Ge27 8.05 10.02 14.17; B161 7.53 9.04 16.29; H163 7.88 9.85 17.09; H164 6.38 8.76 16.12"}, "run_times": ["relaxations with the learned potential PET-MAD and D3(BJ) (160 atoms): 31 s on 8 vCPUs (AMD EPYC).", "search for the step's paths with the learned potential PET-MAD and D3(BJ), 2 runs (164 atoms): 3,669 to 9,953 s each on 16 vCPUs (AMD EPYC).", "search for the lowest product with the learned potential PET-MAD and D3(BJ) (164 atoms): 202 s on 16 vCPUs (AMD EPYC).", "r²SCAN+rVV10 relaxation in our DFT code, with the learned potential PET-MAD choosing the steps, 2 runs (160 to 162 atoms): 91 to 369 s each on 16 vCPUs (AMD EPYC).", "r²SCAN+rVV10 single point in our DFT code, with a search for lower electronic states, 2 runs (160 to 162 atoms): 205 to 471 s each on 16 vCPUs (AMD EPYC).", "r²SCAN+rVV10 relaxation of a molecule in our DFT code, with the learned potential PET-MAD choosing the steps, 2 runs (2 to 4 atoms): 10 to 18 s each on 8 vCPUs (AMD EPYC).", "r²SCAN+rVV10 single point of a molecule in our DFT code, with a search for lower electronic states, 2 runs (2 to 4 atoms): 14 to 20 s each on 8 vCPUs (AMD EPYC).", "rev-vdW-DF2 single point of a molecule in our DFT code, with a search for lower electronic states, 2 runs (2 to 4 atoms): 9 to 10 s each on 8 vCPUs (AMD EPYC).", "RPBE single point of a molecule in our DFT code, with a search for lower electronic states, 2 runs (2 to 4 atoms): 5 to 6 s each on 8 vCPUs (AMD EPYC).", "HSE06-D3(BJ) single point of a molecule in our DFT code, with a search for lower electronic states, 2 runs (2 to 4 atoms): 10 to 12 s each on 8 vCPUs (AMD EPYC).", "ωB97M-V single point of a molecule in our DFT code, with a search for lower electronic states, 2 runs (2 to 4 atoms): 25 to 30 s each on 8 vCPUs (AMD EPYC).", "rev-vdW-DF2 single point in our DFT code, with a search for lower electronic states, 2 runs (160 to 162 atoms): 126 to 204 s each on 16 vCPUs (AMD EPYC).", "RPBE single point in our DFT code, with a search for lower electronic states, 2 runs (160 to 162 atoms): 119 to 177 s each on 16 vCPUs (AMD EPYC).", "HSE06-D3(BJ) single point in our DFT code, with a search for lower electronic states (160 atoms): 37 s on one H100.", "ωB97M-V single point in our DFT code, with a search for lower electronic states (160 atoms): 107 s on one H200.", "HSE06-D3(BJ) single point in our DFT code, with a search for lower electronic states (162 atoms): 42 s on one H200.", "ωB97M-V single point in our DFT code, with a search for lower electronic states (162 atoms): 119 s on one H100.", "r²SCAN+rVV10 force constants by finite differences in our DFT code, 2 runs (160 to 162 atoms): 711 to 1,211 s each on 16 vCPUs (AMD EPYC).", "r²SCAN+rVV10 force constants by finite differences in our DFT code, 2 runs (2 to 4 atoms): 26 to 39 s each on 8 vCPUs (AMD EPYC)."]}